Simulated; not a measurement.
{"formula": "Ca5P8", "space_group": "C2/m", "property": "quasiparticle band gap", "method": {"name": "G₀W₀ from r²SCAN, without phonons or spin–orbit coupling", "program": "dft", "known_error": "In our tests on 44 semiconductors without heavy atoms, none an oxide, G₀W₀ from r²SCAN missed the measured band gap by 0.15 eV on average, and was more often too wide."}, "notes": ["The DFT code gives the quasiparticle levels, and our own scripts extrapolate them in plane waves and k-points and interpolate them onto a denser mesh of k-points.", "Coordinates of k are in the reciprocal axes of the conventional cell."], "values": {"band_gap_eV": 2.17, "gap_type": "indirect, but nearly direct", "valence_top_at": "near k = (0.67, 0, −0.27)", "conduction_bottom_at": "near k = (0.67, 0, −0.53)", "least_direct_gap_eV": 2.21, "least_direct_gap_at": "near k = (0.67, 0, −0.4)", "numerical_error_eV": 0.06, "quasiparticle_weight_at_valence_top": 0.75, "quasiparticle_weight_at_conduction_bottom": 0.78, "gap_between_the_same_states_in_r²SCAN_eV": 1.41, "gap_between_the_same_states_with_bare_exchange_eV": 7.3}, "structure": {"cell": {"a": 6.911, "b": 11.901, "c": 7.487, "beta": 108.2}, "sites": [["Ca", "2a", 0, 0, 0], ["Ca", "4g", 0, 0.325, 0], ["Ca", "4h", 0, 0.1654, 0.5], ["P", "4i", 0.2784, 0, 0.7422], ["P", "4i", 0.4475, 0, 0.3366], ["P", "8j", 0.2315, 0.3476, 0.7401]], "relaxed_in": "r²SCAN", "starting_structure": "a calculated one from the Materials Project"}, "ground_state": {"method": "r²SCAN", "program": "dft", "energy_above_hull_meV_per_atom": 0, "band_gap_eV": 1.41, "magnetic_order": "none"}, "notes_on_the_results": {"notes": ["At their nearest, the two edges' k-points lie 0.24 Å⁻¹ apart.", "Other k-points, in another valley or along a flat band, lie so near an edge in energy that whether the gap is direct is too close to tell. Taken at face value, the conduction band is 0.05 eV higher at a point near k = (0.67, 0, −0.07) than at a point near k = (0.67, 0, −0.53).", "On 48 k-points, with the screening and the empty bands cut off at 100 eV, G₀W₀'s gap is an unconverged 2.14 eV. Extrapolating the mesh, from 24 and 48 points, changes that by 0.00 eV. Extrapolating the basis, by runs with harder PAW files and cutoffs of up to 260 eV on a coarser mesh, and by a remainder that is fitted to higher cutoffs in small cells, changes it by +0.03 eV. An edge lies between the mesh's points, where the correction is interpolated. The numerical error is about ±0.06 eV, mostly from the basis."]}, "run_times": {"this_property": ["G₀W₀@r²SCAN quasiparticle energies with their ground state, 3 runs (13 atoms): from 24 s (24 k-points, 709 bands, 100 eV screening cutoff) to 48 s (4 k-points, 2,829 bands, 260 eV screening cutoff) on 16 vCPUs (AMD EPYC), summing to 1.9 min.", "G₀W₀@r²SCAN quasiparticle energies with their ground state, 3 runs (13 atoms, 4 k-points): from 14 s (709 bands, 100 eV screening cutoff) to 44 s (1,453 bands, 165 eV screening cutoff) on 4 vCPUs (AMD EPYC), summing to 79 s.", "r²SCAN single point with band energies (13 atoms, 32 k-points, bands at 21 k-points): 12 s on 4 vCPUs (AMD EPYC).", "Together these used 37 vCPU-minutes."]}}